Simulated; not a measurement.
{"formula": "K3VCl7", "space_group": "Cm", "property": "magnetic ground state among collinear orders", "method": {"name": "r²SCAN+U+rVV10 (U = 1 eV on V)", "program": "dft", "known_error": "On oxides and halides with a U in our tests, it told rightly whether a magnet has a net moment or is an antiferromagnet in 158 of 184, missed measured ordered moments by 0.3 μB on average, and gave an order to 10 of 11 that really have none. Its competing phases and elements may have used any of our builds. Put on one zero, their energies agreed within 0.13 meV per atom in nine of ten, but about one magnetic run in fifty ended in another state."}, "notes": ["The moments are spins alone, and a site's is that within a sphere whose radius is about 0.4 of its atom's shortest bond.", "In our tests on five chlorides and bromides, the gap in r²SCAN with a U was up to 1.5 eV too narrow.", "A U can give moments to a compound with one d electron that really has none, as it does the metal SrVO₃, and VO₂, whose ions really pair."], "caution": "Some of these results are doubtful; see the notes after them.", "structure": {"cell": {"a": 8.63, "b": 9.288, "c": 8.051, "beta": 107.75}, "sites": [["K", "2a", 0, 0, 0], ["K", "4b", 0.069, 0.2719, 0.551], ["V", "2a", 0.4853, 0, 0.0631], ["Cl", "2a", 0.3542, 0, 0.2871], ["Cl", "2a", 0.6128, 0, 0.8475], ["Cl", "2a", 0.8838, 0, 0.6013], ["Cl", "4b", 0.1545, 0.322, 0.2082], ["Cl", "4b", 0.3067, 0.1733, 0.9062]], "relaxed_in": "r²SCAN+U+rVV10 (U = 1 eV on V)", "starting_structure": "a calculated one from the Alexandria database"}, "values": {"magnetic_order": "ferromagnetic", "kind_of_order_is_decided_in_this_method": false, "net_moment_μB_per_formula_unit": 1.0, "magnetisation_T": 0.038, "site_moments_μB": {"V": 0.99}, "list_of_orders": [{"order": "spins opposed in none of the V–V pairs at 6.34 Å and all at 8.05 Å", "energy_meV_per_magnetic_atom": 0.0}, {"order": "parallel spins", "energy_meV_per_magnetic_atom": 0}, {"order": "spins opposed in half of the V–V pairs at 6.34 Å and none at 8.05 Å", "energy_meV_per_magnetic_atom": 0.7}, {"order": "spins opposed in half of the V–V pairs at 6.34 Å and all at 8.05 Å", "energy_meV_per_magnetic_atom": 0.7}, {"order": "spins opposed in all of the V–V pairs at 6.34 Å and all at 8.05 Å", "energy_meV_per_magnetic_atom": 1.4}]}, "ground_state": {"method": "r²SCAN+U+rVV10", "program": "dft", "energy_above_hull_meV_per_atom": 77}, "notes_on_the_results": {"notes": ["By their coarse meshes of k-points, the list's energies can be several meV off.", "The crystal's relaxation moved far from the starting structure.", "The magnetic order is undecided, since the lowest states are too close to rank with confidence. One of them has opposed spins and no net moment, and the values are for another.", "This is the lowest state found from 12 collinear starts. The list's distances and energies, per V, are from rougher runs with fewer k-points, on the structure relaxed from parallel spins. With the full k-points, and relaxed only where that promised a gain, the best other state lies within 0.1 meV per V of it. In the rougher runs, an opposed order at +1.4 meV per V has a gap in r²SCAN+U+rVV10 that is 0.14 eV wider than parallel spins'. The list leaves out further states, from +1.1 up.", "The electrons with a U may settle in several states, and this is the lowest that a search found in this cell."]}}